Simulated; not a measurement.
{"material": "CaSi on AlSb(110)", "family": "semiconductors under one contact", "design": {"semiconductor": "AlSb", "face": "(110)", "contact": "CaSi"}, "name": "CaSi on AlSb(110)", "semiconductor": "AlSb", "semiconductor_face": "(110)", "contact": "CaSi", "contact_structure": "CrB type", "contact_space_group": "Cmcm", "spin": "none, so any magnetic order is left out", "terminating_element": null, "segregated_element": null, "method": "Periodic cells of alternating semiconductor and contact, each with two interfaces and its own orientation of the contact, which takes the strain. The learned potential PET-MAD chose each cell's endings and arrangement. Our DFT code then relaxed all but the semiconductor's middle in r²SCAN (PAW, 480 eV). A barrier joins r²SCAN's Fermi level to the bulk's HSE06 band edges through the electrostatic potential in that middle, with spin–orbit coupling in the valence edge. It and the interface energy are means of the cell's two interfaces. The interface energy is against the bulk semiconductor and the strained contact, whose strain energy is the learned potential's, at the chemical potentials given, which are in the middle of any range that is left free, and against the pure element for any added atoms. That with no reservoir has each cell at the potentials that favour it least, of those that the two crystals allow. A relaxation has settled once its forces are under 0.12 eV/Å and the next step promises under 0.03 eV, or once they are under 0.35 eV/Å and two steps have gained under 0.03 eV.", "check_against_measurements": {"summary": "The calculated electron barriers were compared with 84 published values, for cleanly laid metals and a few silicides on 16 semiconductors, and their difference between two semiconductors under one contact was 0.42 eV off (root mean square), or 0.38 eV without two partly finished cases. Diamond, SiC, GaN and ZnO were then set aside, as their barriers had been 0.6 to 1.2 eV off in separate checks of changing the contact, and on the other eleven it was 0.30 eV off, against 0.58 eV for predicting none, with barriers that were 0.16 eV too low on average, and nearly 0.4 eV on ZnS, ZnTe and CdTe. The difference between two contacts on one III–V crystal was worse than predicting none, and so was that between two nitrides or other such compounds on Si or Ge. On Ge, counting a later comparison, six of the seven contacts that were calculated under 0.35 eV measure 0.49 to 0.60. The ordered alloys, InAs, GaSb, AlSb, AlP, BP, BAs, BeTe, CdSe, the polar faces of CdS, compound contacts on any of these but Si and Ge, hole barriers, interface energies and the effect of changing the face are unchecked.", "properties": {"electron barrier": {"bar": "missed, with an error in a change of 0.42 eV, against a bar of 0.40 and 1.50 for predicting no change, once two partly finished cases are counted", "least_change_taken_as_resolved": "0.45 eV"}}, "failed": {"a barrier's change between two contacts on one III–V crystal": "an error in a change of 0.22 eV, against a bar of 0.40 and 0.17 for predicting no change", "a barrier's change between two nitrides or other such compounds on Si or Ge": "an error in a change of 0.36 eV, against a bar of 0.40 and 0.26 for predicting no change"}}, "notes": ["every interface is clean and at 0 K; the search lets the outer 3 to 4 Å of each crystal mix, which for a reactive metal can take up most or all of the contact, as that may be only 11 Å thick", "the search is short and can miss the lowest arrangement, and the barriers have no image lowering or band bending", "the k-mesh is shifted to leave out the zone's centre, so states at a band's very edge aren't sampled; a negative barrier means that the Fermi level lies in the band, and its size is rough", "VASP supplied the band edges' small steps from the k-mesh to the true extrema, and the spin–orbit shift"], "caution": "Some of these results are doubtful; see the notes after them.", "electron_barrier_eV": 0.71, "hole_barrier_eV": 0.86, "hse06_band_gap_eV": 1.57, "interface_energy_J_per_m2": -0.12, "interface_energy_with_no_reservoir_J_per_m2": 0.43, "values_are": "means over the cells", "cells_without_a_result": 0, "barrier_standard_error_eV": 0.18, "barrier_standard_error_is": "from the difference between a cell's two interfaces", "chemical_potentials_against_the_elements_eV": {"Al": -0.27, "Sb": -0.27, "Ca": -0.61, "Si": -0.61}, "cells": [{"contact_face": "(010)", "contact_strains_percent": [5.6, -3.9], "area_angstrom2": 108.0, "formula": "Al48Ca35Sb52Si24", "electron_barrier_eV": 0.65, "hole_barrier_eV": 0.92, "interface_energy_J_per_m2": -0.22, "rough_electron_barriers_at_the_semiconductors_upper_and_lower_faces_from_the_field_in_its_middle_eV": [0.27, 1.03], "depth_of_the_deepest_atom_whose_bonding_differs_from_the_bulks_angstrom": 4.5, "k_mesh": [4, 2, 1], "largest_force_eV_per_angstrom": 0.055, "relaxation_settled": true, "thickest_mixed_layer_angstrom": 3.3, "contact_atoms": 59, "contact_atoms_over_3.6_angstrom_from_the_semiconductors": 36, "structure_from_the_learned_potential": {"lattice_angstrom": [[8.74, 0.0, 0.0], [0.0, 12.361, 0.0], [2.174, 1.457, 41.085]], "species": ["Si", "Si", "Si", "Si", "Si", "Si", "Ca", "Ca", "Ca", "Ca", "Ca", "Ca", "Ca", "Ca", "Ca", "Ca", "Ca", "Ca", "Sb", "Sb", "Sb", "Sb", "Al", "Sb", "Sb", "Al", "Al", "Al", "Al", "Sb", "Sb", "Al", "Al", "Sb", "Sb", "Sb", "Sb", "Al", "Al", "Al", "Al", "Al", "Al", "Sb", "Sb", "Sb", "Sb", "Al", "Al", "Al", "Al", "Sb", "Sb", "Sb", "Sb", "Al", "Al", "Al", "Al", "Sb", "Sb", "Sb", "Sb", "Al", "Al", "Al", "Al", "Sb", "Sb", "Sb", "Sb", "Al", "Al", "Al", "Al", "Sb", "Sb", "Sb", "Sb", "Al", "Al", "Al", "Al", "Sb", "Sb", "Sb", "Sb", "Sb", "Sb", "Sb", "Al", "Al", "Sb", "Al", "Al", "Al", "Al", "Al", "Sb", "Sb", "Sb", "Sb", "Al", "Sb", "Al", "Al", "Sb", "Al", "Al", "Sb", "Sb", "Al", "Ca", "Sb", "Sb", "Sb", "Sb", "Ca", "Ca", "Ca", "Ca", "Al", "Al", "Ca", "Ca", "Ca", "Ca", "Ca", "Ca", "Si", "Si", "Si", "Si", "Si", "Si", "Si", "Si", "Si", "Si", "Si", "Si", "Ca", "Ca", "Ca", "Ca", "Ca", "Ca", "Ca", "Ca", "Ca", "Ca", "Ca", "Ca", "Si", "Si", "Si", "Si", "Si", "Si"], "cartesian_positions_angstrom": [[4.378, 7.084, -16.086], [0.007, 3.049, -16.064], [0.007, 7.085, -16.083], [0.007, 11.255, -16.033], [4.377, 11.269, -16.029], [4.377, 3.034, -16.053], [6.559, 5.1, -15.384], [2.198, 5.099, -15.384], [2.197, 9.141, -15.344], [6.556, 9.141, -15.343], [2.181, 0.986, -15.287], [6.571, 0.986, -15.287], [8.744, 3.169, -12.874], [4.377, 3.121, -12.822], [0.008, 11.113, -12.69], [4.377, 11.184, -12.674], [0.007, 6.873, -12.614], [4.379, 6.84, -12.588], [2.205, 8.894, -12.344], [6.548, 8.896, -12.344], [2.182, 1.14, -12.086], [6.568, 1.136, -12.089], [0.005, 1.001, -10.304], [0.006, 4.739, -10.11], [4.379, 4.656, -10.088], [2.154, 3.031, -9.972], [6.602, 3.023, -9.973], [2.294, 9.43, -9.718], [6.443, 9.428, -9.716], [4.369, 11.025, -9.643], [8.739, 10.782, -9.498], [4.37, 6.083, -7.734], [8.741, 6.116, -7.724], [2.194, 7.656, -7.701], [6.549, 7.655, -7.7], [2.191, 1.625, -7.671], [6.552, 1.624, -7.669], [4.37, 0.104, -7.525], [8.74, 0.116, -7.494], [2.185, 3.09, -5.463], [2.185, 9.27, -5.463], [6.555, 3.09, -5.463], [6.555, 9.27, -5.463], [0.0, 10.816, -5.463], [0.0, 4.635, -5.463], [4.37, 10.816, -5.463], [4.37, 4.635, -5.463], [4.37, 6.18, -3.278], [4.37, 0.0, -3.278], [0.0, 6.18, -3.278], [0.0, 0.0, -3.278], [2.185, 1.545, -3.278], [2.185, 7.725, -3.278], [6.555, 1.545, -3.278], [6.555, 7.725, -3.278], [6.555, 9.27, -1.092], [6.555, 3.09, -1.092], [2.185, 9.27, -1.092], [2.185, 3.09, -1.092], [4.37, 4.635, -1.092], [4.37, 10.816, -1.092], [0.0, 4.635, -1.092], [0.0, 10.816, -1.092], [0.0, 0.0, 1.092], [0.0, 6.18, 1.092], [4.37, 0.0, 1.092], [4.37, 6.18, 1.092], [6.555, 7.725, 1.092], [6.555, 1.545, 1.092], [2.185, 7.725, 1.092], [2.185, 1.545, 1.092], [2.185, 3.09, 3.278], [2.185, 9.27, 3.278], [6.555, 3.09, 3.278], [6.555, 9.27, 3.278], [0.0, 10.816, 3.278], [0.0, 4.635, 3.278], [4.37, 10.816, 3.278], [4.37, 4.635, 3.278], [4.37, 6.18, 5.463], [4.37, 0.0, 5.463], [0.0, 6.18, 5.463], [0.0, 0.0, 5.463], [2.185, 1.545, 5.463], [2.185, 7.725, 5.463], [6.555, 1.545, 5.463], [6.555, 7.725, 5.463], [4.371, 10.726, 7.554], [8.741, 10.799, 7.637], [8.738, 4.602, 7.64], [2.213, 3.118, 7.636], [6.519, 3.117, 7.636], [4.368, 4.679, 7.678], [2.161, 9.216, 7.666], [6.578, 9.216, 7.667], [4.364, 12.34, 9.601], [8.733, 0.088, 9.71], [8.734, 6.067, 9.847], [2.145, 7.644, 9.862], [6.588, 7.648, 9.867], [2.188, 1.607, 9.877], [6.54, 1.608, 9.878], [4.367, 6.101, 9.966], [4.369, 10.736, 11.76], [6.742, 9.428, 11.876], [2.001, 9.415, 11.877], [0.007, 11.145, 11.949], [2.024, 3.17, 12.169], [6.707, 3.171, 12.172], [8.736, 4.818, 12.213], [4.366, 4.609, 12.244], [4.372, 7.837, 12.363], [4.365, 1.301, 12.436], [6.524, 8.422, 14.378], [2.204, 8.424, 14.382], [2.116, 1.546, 14.557], [6.607, 1.548, 14.558], [4.366, 10.76, 14.933], [8.735, 10.774, 14.946], [8.736, 6.292, 14.996], [4.365, 6.211, 15.049], [4.362, 2.817, 15.779], [8.735, 2.878, 15.783], [6.542, 4.389, 17.48], [2.187, 4.39, 17.481], [2.187, 0.424, 17.507], [6.548, 0.424, 17.507], [6.546, 8.584, 17.468], [2.186, 8.585, 17.469], [8.737, 10.691, 18.163], [4.367, 10.686, 18.175], [8.736, 6.508, 18.169], [4.367, 6.502, 18.185], [4.367, 2.377, 18.325], [8.736, 2.387, 18.322], [8.735, 4.475, 19.67], [4.365, 4.471, 19.68], [8.736, 8.587, 19.618], [4.367, 8.584, 19.63], [8.737, 0.31, 19.696], [4.367, 0.306, 19.707], [6.552, 6.525, 20.39], [2.177, 6.526, 20.389], [6.552, 10.631, 20.409], [2.178, 10.631, 20.409], [6.552, 2.397, 20.47], [2.178, 2.396, 20.469], [8.737, 4.462, 22.828], [4.368, 4.462, 22.828], [8.737, 8.596, 22.799], [4.368, 8.595, 22.8], [8.737, 0.344, 22.854], [4.368, 0.343, 22.854], [6.553, 6.523, 23.528], [2.182, 6.528, 23.523], [6.553, 10.657, 23.577], [2.182, 10.653, 23.576], [6.552, 2.403, 23.597], [2.182, 2.402, 23.595]]}, "structure_relaxed_in_r2scan": {"lattice_angstrom": [[8.74, 0.0, 0.0], [0.0, 12.361, 0.0], [2.177, 1.463, 41.059]], "species": ["Si", "Si", "Si", "Si", "Si", "Si", "Ca", "Ca", "Ca", "Ca", "Ca", "Ca", "Ca", "Ca", "Ca", "Ca", "Ca", "Ca", "Sb", "Sb", "Sb", "Sb", "Al", "Sb", "Sb", "Al", "Al", "Al", "Al", "Sb", "Sb", "Al", "Al", "Sb", "Sb", "Sb", "Sb", "Al", "Al", "Al", "Al", "Al", "Al", "Sb", "Sb", "Sb", "Sb", "Al", "Al", "Al", "Al", "Sb", "Sb", "Sb", "Sb", "Al", "Al", "Al", "Al", "Sb", "Sb", "Sb", "Sb", "Al", "Al", "Al", "Al", "Sb", "Sb", "Sb", "Sb", "Al", "Al", "Al", "Al", "Sb", "Sb", "Sb", "Sb", "Al", "Al", "Al", "Al", "Sb", "Sb", "Sb", "Sb", "Sb", "Sb", "Sb", "Al", "Al", "Sb", "Al", "Al", "Al", "Al", "Al", "Sb", "Sb", "Sb", "Sb", "Al", "Sb", "Al", "Al", "Sb", "Al", "Al", "Sb", "Sb", "Al", "Ca", "Sb", "Sb", "Sb", "Sb", "Ca", "Ca", "Ca", "Ca", "Al", "Al", "Ca", "Ca", "Ca", "Ca", "Ca", "Ca", "Si", "Si", "Si", "Si", "Si", "Si", "Si", "Si", "Si", "Si", "Si", "Si", "Ca", "Ca", "Ca", "Ca", "Ca", "Ca", "Ca", "Ca", "Ca", "Ca", "Ca", "Ca", "Si", "Si", "Si", "Si", "Si", "Si"], "cartesian_positions_angstrom": [[4.377, 7.094, -16.101], [0.006, 3.028, -16.067], [0.006, 7.105, -16.086], [0.006, 11.256, -16.058], [4.377, 11.259, -16.068], [4.377, 3.027, -16.052], [6.56, 5.096, -15.375], [2.193, 5.096, -15.375], [2.202, 9.145, -15.355], [6.55, 9.145, -15.354], [2.189, 0.977, -15.304], [6.563, 0.976, -15.304], [8.745, 3.172, -12.869], [4.374, 3.14, -12.806], [0.005, 11.108, -12.716], [4.376, 11.195, -12.671], [0.006, 6.853, -12.624], [4.375, 6.827, -12.578], [2.202, 8.895, -12.348], [6.549, 8.894, -12.348], [2.207, 1.147, -12.115], [6.542, 1.147, -12.117], [0.004, 1.019, -10.366], [0.005, 4.75, -10.089], [4.376, 4.656, -10.07], [2.125, 3.011, -9.982], [6.627, 3.008, -9.982], [2.286, 9.428, -9.733], [6.458, 9.429, -9.733], [4.372, 11.008, -9.638], [8.742, 10.801, -9.514], [4.372, 6.094, -7.742], [8.742, 6.123, -7.729], [2.192, 7.669, -7.693], [6.551, 7.669, -7.692], [2.196, 1.631, -7.661], [6.547, 1.63, -7.661], [4.372, 0.105, -7.529], [8.742, 0.13, -7.512], [2.185, 3.09, -5.463], [2.185, 9.27, -5.463], [6.555, 3.09, -5.463], [6.555, 9.27, -5.463], [0.0, 10.816, -5.463], [0.0, 4.635, -5.463], [4.37, 10.816, -5.463], [4.37, 4.635, -5.463], [4.37, 6.18, -3.278], [4.37, 0.0, -3.278], [0.0, 6.18, -3.278], [0.0, 0.0, -3.278], [2.185, 1.545, -3.278], [2.185, 7.725, -3.278], [6.555, 1.545, -3.278], [6.555, 7.725, -3.278], [6.555, 9.27, -1.092], [6.555, 3.09, -1.092], [2.185, 9.27, -1.092], [2.185, 3.09, -1.092], [4.37, 4.635, -1.092], [4.37, 10.816, -1.092], [0.0, 4.635, -1.092], [0.0, 10.816, -1.092], [0.0, 0.0, 1.092], [0.0, 6.18, 1.092], [4.37, 0.0, 1.092], [4.37, 6.18, 1.092], [6.555, 7.725, 1.092], [6.555, 1.545, 1.092], [2.185, 7.725, 1.092], [2.185, 1.545, 1.092], [2.185, 3.09, 3.278], [2.185, 9.27, 3.278], [6.555, 3.09, 3.278], [6.555, 9.27, 3.278], [0.0, 10.816, 3.278], [0.0, 4.635, 3.278], [4.37, 10.816, 3.278], [4.37, 4.635, 3.278], [4.37, 6.18, 5.463], [4.37, 0.0, 5.463], [0.0, 6.18, 5.463], [0.0, 0.0, 5.463], [2.185, 1.545, 5.463], [2.185, 7.725, 5.463], [6.555, 1.545, 5.463], [6.555, 7.725, 5.463], [4.369, 10.735, 7.559], [8.739, 10.806, 7.635], [8.738, 4.6, 7.638], [2.22, 3.113, 7.639], [6.517, 3.113, 7.639], [4.368, 4.683, 7.677], [2.159, 9.218, 7.673], [6.579, 9.219, 7.672], [4.367, 12.328, 9.63], [8.737, 0.089, 9.72], [8.738, 6.075, 9.853], [2.155, 7.657, 9.875], [6.581, 7.658, 9.874], [2.196, 1.61, 9.876], [6.538, 1.61, 9.876], [4.368, 6.102, 9.987], [4.368, 10.725, 11.789], [6.757, 9.422, 11.905], [1.979, 9.42, 11.905], [-0.001, 11.157, 11.964], [2.015, 3.164, 12.183], [6.718, 3.163, 12.184], [8.737, 4.834, 12.223], [4.367, 4.601, 12.258], [4.37, 7.822, 12.432], [4.366, 1.296, 12.467], [6.545, 8.428, 14.392], [2.188, 8.429, 14.392], [2.122, 1.53, 14.569], [6.609, 1.529, 14.57], [4.366, 10.77, 14.997], [8.735, 10.828, 14.992], [8.736, 6.282, 15.036], [4.365, 6.186, 15.095], [4.365, 2.797, 15.8], [8.736, 2.852, 15.797], [6.543, 4.399, 17.531], [2.188, 4.399, 17.531], [2.187, 0.429, 17.552], [6.545, 0.429, 17.552], [6.547, 8.591, 17.491], [2.185, 8.592, 17.491], [8.736, 10.696, 18.166], [4.366, 10.696, 18.171], [8.736, 6.515, 18.196], [4.366, 6.507, 18.209], [4.366, 2.392, 18.322], [8.736, 2.401, 18.312], [8.736, 4.5, 19.675], [4.366, 4.501, 19.694], [8.737, 8.594, 19.589], [4.366, 8.59, 19.597], [8.737, 0.319, 19.666], [4.366, 0.31, 19.677], [6.552, 6.538, 20.392], [2.18, 6.538, 20.392], [6.552, 10.644, 20.394], [2.18, 10.646, 20.396], [6.551, 2.407, 20.46], [2.181, 2.406, 20.46], [8.737, 4.467, 22.819], [4.368, 4.47, 22.821], [8.74, 8.601, 22.794], [4.366, 8.598, 22.795], [8.74, 0.346, 22.822], [4.366, 0.345, 22.822], [6.553, 6.529, 23.52], [2.183, 6.532, 23.522], [6.553, 10.661, 23.527], [2.182, 10.666, 23.537], [6.553, 2.395, 23.567], [2.182, 2.394, 23.559]]}}, {"contact_face": "(010)", "contact_strains_percent": [6.9, -5.0], "area_angstrom2": 108.0, "formula": "Al44Ca37Sb49Si24", "electron_barrier_eV": 0.79, "hole_barrier_eV": 0.79, "interface_energy_J_per_m2": -0.2, "rough_electron_barriers_at_the_semiconductors_upper_and_lower_faces_from_the_field_in_its_middle_eV": [0.94, 0.63], "depth_of_the_deepest_atom_whose_bonding_differs_from_the_bulks_angstrom": 4.3, "k_mesh": [4, 2, 1], "largest_force_eV_per_angstrom": 0.058, "relaxation_settled": true, "thickest_mixed_layer_angstrom": 2.9, "contact_atoms": 61, "contact_atoms_over_3.6_angstrom_from_the_semiconductors": 35, "structure_from_the_learned_potential": {"lattice_angstrom": [[4.37, 6.18, 0.0], [-13.11, 6.18, 0.0], [7.09, -0.933, 39.871]], "species": ["Si", "Si", "Si", "Si", "Si", "Si", "Ca", "Ca", "Ca", "Ca", "Ca", "Ca", "Sb", "Ca", "Ca", "Ca", "Sb", "Ca", "Ca", "Sb", "Sb", "Al", "Ca", "Sb", "Al", "Al", "Sb", "Al", "Sb", "Sb", "Sb", "Al", "Al", "Sb", "Al", "Sb", "Al", "Sb", "Al", "Al", "Sb", "Al", "Al", "Al", "Al", "Sb", "Sb", "Sb", "Sb", "Al", "Al", "Al", "Al", "Sb", "Sb", "Sb", "Sb", "Al", "Al", "Al", "Al", "Sb", "Sb", "Sb", "Sb", "Al", "Al", "Al", "Al", "Sb", "Sb", "Sb", "Sb", "Al", "Al", "Al", "Al", "Sb", "Sb", "Sb", "Sb", "Al", "Al", "Al", "Al", "Sb", "Sb", "Sb", "Sb", "Al", "Sb", "Al", "Al", "Sb", "Sb", "Sb", "Al", "Sb", "Sb", "Al", "Al", "Sb", "Al", "Sb", "Al", "Ca", "Sb", "Sb", "Sb", "Al", "Al", "Ca", "Ca", "Ca", "Ca", "Ca", "Ca", "Sb", "Ca", "Ca", "Ca", "Ca", "Ca", "Ca", "Si", "Si", "Si", "Si", "Si", "Si", "Si", "Si", "Si", "Si", "Si", "Si", "Ca", "Ca", "Ca", "Ca", "Ca", "Ca", "Ca", "Ca", "Ca", "Ca", "Ca", "Ca", "Si", "Si", "Si", "Si", "Si", "Si"], "cartesian_positions_angstrom": [[-6.804, 9.111, -16.898], [-5.471, 2.938, -16.676], [-9.125, 6.062, -16.672], [2.589, 6.042, -16.597], [0.376, 3.026, -16.599], [-3.269, 6.024, -16.591], [-6.244, 6.137, -16.049], [-2.511, 2.861, -15.931], [-11.975, 6.235, -15.88], [-0.327, 6.062, -15.851], [-4.057, 9.119, -15.862], [-9.835, 9.098, -15.719], [-7.143, 9.734, -14.339], [-5.421, 3.035, -13.712], [-3.232, 5.584, -13.399], [0.055, 3.439, -13.294], [-6.328, 5.84, -13.112], [-9.271, 4.83, -12.688], [3.801, 5.774, -12.717], [-10.986, 7.616, -12.585], [-2.658, 2.111, -12.558], [-0.344, 6.401, -12.336], [-8.077, 8.039, -11.84], [-2.788, 8.013, -11.738], [-5.172, 7.017, -11.018], [-10.931, 9.108, -10.124], [0.056, 4.734, -10.099], [-2.214, 3.213, -10.016], [-8.61, 10.595, -10.001], [-4.406, 4.749, -9.742], [-8.699, 4.914, -9.707], [-6.18, 9.18, -9.657], [-6.62, 3.294, -9.574], [-2.144, 1.563, -7.812], [-8.752, 12.236, -7.763], [-11.044, 7.765, -7.745], [0.054, 6.161, -7.718], [-2.14, 7.699, -7.611], [-4.336, 6.206, -7.543], [-8.822, 6.309, -7.514], [-6.538, 7.688, -7.511], [-6.555, 9.27, -5.463], [-6.555, 3.09, -5.463], [-10.925, 9.27, -5.463], [-2.185, 3.09, -5.463], [-8.74, 4.635, -5.463], [-4.37, 4.635, -5.463], [-8.74, 10.816, -5.463], [0.0, 4.635, -5.463], [-8.74, 6.18, -3.278], [-4.37, 6.18, -3.278], [0.0, 0.0, -3.278], [0.0, 6.18, -3.278], [-6.555, 7.725, -3.278], [-2.185, 7.725, -3.278], [-10.925, 7.725, -3.278], [-2.185, 1.545, -3.278], [-6.555, 9.27, -1.092], [-6.555, 3.09, -1.092], [-10.925, 9.27, -1.092], [-2.185, 3.09, -1.092], [-8.74, 4.635, -1.092], [-4.37, 4.635, -1.092], [-8.74, 10.816, -1.092], [0.0, 4.635, -1.092], [-8.74, 6.18, 1.092], [-4.37, 6.18, 1.092], [0.0, 0.0, 1.092], [0.0, 6.18, 1.092], [-6.555, 7.725, 1.092], [-2.185, 7.725, 1.092], [-10.925, 7.725, 1.092], [-2.185, 1.545, 1.092], [-6.555, 9.27, 3.278], [-6.555, 3.09, 3.278], [2.185, 3.09, 3.278], [-2.185, 3.09, 3.278], [-8.74, 4.635, 3.278], [-4.37, 4.635, 3.278], [-8.74, 10.816, 3.278], [0.0, 4.635, 3.278], [-8.74, 6.18, 5.463], [-4.37, 6.18, 5.463], [0.0, 0.0, 5.463], [0.0, 6.18, 5.463], [-6.555, 7.725, 5.463], [-2.185, 7.725, 5.463], [-10.925, 7.725, 5.463], [-2.185, 1.545, 5.463], [-6.488, 3.286, 7.478], [-8.77, 10.712, 7.618], [-6.528, 9.312, 7.616], [-2.237, 3.027, 7.628], [-0.043, 4.53, 7.666], [-8.733, 4.71, 7.684], [-4.309, 4.833, 7.74], [-10.969, 9.164, 7.735], [-2.197, 8.006, 9.619], [-2.233, 1.227, 9.677], [-0.318, 6.139, 9.776], [-8.791, 12.122, 9.848], [-6.637, 7.999, 9.916], [-8.593, 6.143, 9.948], [-10.956, 7.577, 10.044], [-4.324, 6.612, 10.284], [-4.093, 3.439, 10.404], [-1.758, 5.053, 11.902], [-8.0, 4.763, 12.258], [-9.381, 10.998, 12.301], [-5.298, 8.569, 12.304], [-11.153, 8.879, 12.476], [-1.0, 2.063, 12.496], [-2.347, 8.047, 12.849], [-8.246, 8.067, 12.916], [-10.873, 5.488, 13.016], [0.86, 5.671, 13.157], [-4.955, 5.447, 13.203], [-3.862, 2.59, 13.263], [-2.031, 4.804, 15.358], [-5.65, 8.308, 15.554], [-11.507, 8.272, 15.568], [-9.316, 11.302, 15.577], [-7.852, 5.128, 15.579], [0.132, 8.148, 16.002], [-8.566, 8.224, 16.256], [-10.769, 5.172, 16.265], [-2.794, 8.241, 16.335], [0.872, 5.092, 16.357], [-4.908, 5.212, 16.373], [-1.257, 1.967, 16.418], [-6.058, 3.64, 17.843], [-9.669, 6.701, 17.784], [-0.198, 3.56, 17.893], [-3.876, 6.762, 17.888], [-7.492, 9.794, 17.775], [1.981, 6.607, 17.894], [-6.776, 6.721, 18.571], [-10.389, 9.747, 18.581], [-0.982, 6.595, 18.606], [-4.595, 9.804, 18.577], [-12.572, 6.656, 18.568], [-3.127, 3.649, 18.604], [-6.072, 3.621, 20.973], [-9.673, 6.658, 20.976], [-0.217, 3.541, 20.988], [-3.893, 6.759, 20.987], [-7.485, 9.769, 20.994], [1.996, 6.631, 20.946], [-6.77, 6.719, 21.758], [-10.395, 9.759, 21.727], [-1.009, 6.687, 21.667], [-4.577, 9.807, 21.745], [-12.597, 6.631, 21.725], [-3.17, 3.724, 21.632]]}, "structure_relaxed_in_r2scan": {"lattice_angstrom": [[4.37, 6.18, 0.0], [-13.11, 6.18, 0.0], [7.119, -0.938, 39.879]], "species": ["Si", "Si", "Si", "Si", "Si", "Si", "Ca", "Ca", "Ca", "Ca", "Ca", "Ca", "Sb", "Ca", "Ca", "Ca", "Sb", "Ca", "Ca", "Sb", "Sb", "Al", "Ca", "Sb", "Al", "Al", "Sb", "Al", "Sb", "Sb", "Sb", "Al", "Al", "Sb", "Al", "Sb", "Al", "Sb", "Al", "Al", "Sb", "Al", "Al", "Al", "Al", "Sb", "Sb", "Sb", "Sb", "Al", "Al", "Al", "Al", "Sb", "Sb", "Sb", "Sb", "Al", "Al", "Al", "Al", "Sb", "Sb", "Sb", "Sb", "Al", "Al", "Al", "Al", "Sb", "Sb", "Sb", "Sb", "Al", "Al", "Al", "Al", "Sb", "Sb", "Sb", "Sb", "Al", "Al", "Al", "Al", "Sb", "Sb", "Sb", "Sb", "Al", "Sb", "Al", "Al", "Sb", "Sb", "Sb", "Al", "Sb", "Sb", "Al", "Al", "Sb", "Al", "Sb", "Al", "Ca", "Sb", "Sb", "Sb", "Al", "Al", "Ca", "Ca", "Ca", "Ca", "Ca", "Ca", "Sb", "Ca", "Ca", "Ca", "Ca", "Ca", "Ca", "Si", "Si", "Si", "Si", "Si", "Si", "Si", "Si", "Si", "Si", "Si", "Si", "Ca", "Ca", "Ca", "Ca", "Ca", "Ca", "Ca", "Ca", "Ca", "Ca", "Ca", "Ca", "Si", "Si", "Si", "Si", "Si", "Si"], "cartesian_positions_angstrom": [[-6.774, 9.086, -16.899], [-5.458, 2.918, -16.667], [-9.102, 6.035, -16.704], [2.587, 6.05, -16.593], [0.372, 3.016, -16.591], [-3.243, 5.985, -16.592], [-6.235, 6.119, -16.063], [-2.529, 2.863, -15.95], [-11.977, 6.239, -15.936], [-0.317, 6.069, -15.856], [-4.041, 9.067, -15.865], [-9.834, 9.118, -15.75], [-7.168, 9.794, -14.346], [-5.421, 3.037, -13.73], [-3.229, 5.681, -13.531], [0.069, 3.412, -13.376], [-6.324, 5.854, -13.115], [-9.264, 4.864, -12.727], [3.745, 5.749, -12.782], [-11.007, 7.602, -12.508], [-2.651, 2.114, -12.52], [-0.293, 6.364, -12.361], [-8.075, 8.082, -11.918], [-2.765, 7.992, -11.719], [-5.16, 7.01, -11.044], [-10.94, 9.101, -10.131], [0.056, 4.735, -10.074], [-2.221, 3.228, -10.027], [-8.624, 10.591, -10.009], [-4.413, 4.765, -9.714], [-8.722, 4.9, -9.726], [-6.212, 9.172, -9.661], [-6.63, 3.301, -9.589], [-2.145, 1.573, -7.81], [-8.748, 12.232, -7.774], [-11.042, 7.769, -7.737], [0.054, 6.166, -7.716], [-2.142, 7.713, -7.608], [-4.339, 6.212, -7.53], [-8.831, 6.291, -7.537], [-6.55, 7.685, -7.504], [-6.555, 9.27, -5.463], [-6.555, 3.09, -5.463], [-10.925, 9.27, -5.463], [-2.185, 3.09, -5.463], [-8.74, 4.635, -5.463], [-4.37, 4.635, -5.463], [-8.74, 10.816, -5.463], [0.0, 4.635, -5.463], [-8.74, 6.18, -3.278], [-4.37, 6.18, -3.278], [0.0, 0.0, -3.278], [0.0, 6.18, -3.278], [-6.555, 7.725, -3.278], [-2.185, 7.725, -3.278], [-10.925, 7.725, -3.278], [-2.185, 1.545, -3.278], [-6.555, 9.27, -1.092], [-6.555, 3.09, -1.092], [-10.925, 9.27, -1.092], [-2.185, 3.09, -1.092], [-8.74, 4.635, -1.092], [-4.37, 4.635, -1.092], [-8.74, 10.816, -1.092], [0.0, 4.635, -1.092], [-8.74, 6.18, 1.092], [-4.37, 6.18, 1.092], [0.0, 0.0, 1.092], [0.0, 6.18, 1.092], [-6.555, 7.725, 1.092], [-2.185, 7.725, 1.092], [-10.925, 7.725, 1.092], [-2.185, 1.545, 1.092], [-6.555, 9.27, 3.278], [-6.555, 3.09, 3.278], [2.185, 3.09, 3.278], [-2.185, 3.09, 3.278], [-8.74, 4.635, 3.278], [-4.37, 4.635, 3.278], [-8.74, 10.816, 3.278], [0.0, 4.635, 3.278], [-8.74, 6.18, 5.463], [-4.37, 6.18, 5.463], [0.0, 0.0, 5.463], [0.0, 6.18, 5.463], [-6.555, 7.725, 5.463], [-2.185, 7.725, 5.463], [-10.925, 7.725, 5.463], [-2.185, 1.545, 5.463], [-6.489, 3.244, 7.508], [-8.77, 10.72, 7.613], [-6.523, 9.327, 7.621], [-2.245, 3.042, 7.617], [-0.046, 4.545, 7.662], [-8.714, 4.71, 7.672], [-4.326, 4.815, 7.701], [-10.974, 9.166, 7.738], [-2.211, 7.976, 9.646], [-2.25, 1.25, 9.648], [-0.313, 6.14, 9.802], [-8.815, 12.142, 9.849], [-6.643, 8.04, 9.93], [-8.582, 6.157, 9.952], [-10.964, 7.572, 10.032], [-4.388, 6.599, 10.335], [-4.108, 3.482, 10.404], [-1.696, 5.006, 11.907], [-8.002, 4.754, 12.259], [-9.38, 11.003, 12.308], [-5.292, 8.605, 12.346], [-11.133, 8.857, 12.461], [-0.994, 2.07, 12.439], [-2.324, 8.017, 12.819], [-8.236, 8.064, 12.949], [-10.867, 5.514, 13.051], [0.872, 5.679, 13.195], [-4.941, 5.446, 13.201], [-3.859, 2.596, 13.274], [-2.009, 4.753, 15.315], [-5.656, 8.358, 15.554], [-11.503, 8.28, 15.568], [-9.304, 11.294, 15.581], [-7.854, 5.144, 15.574], [0.131, 8.157, 16.004], [-8.561, 8.247, 16.267], [-10.762, 5.185, 16.284], [-2.802, 8.256, 16.345], [0.874, 5.096, 16.369], [-4.884, 5.231, 16.378], [-1.261, 1.969, 16.452], [-6.069, 3.672, 17.808], [-9.668, 6.726, 17.783], [-0.188, 3.562, 17.899], [-3.888, 6.787, 17.892], [-7.484, 9.804, 17.781], [1.989, 6.597, 17.896], [-6.778, 6.738, 18.588], [-10.379, 9.739, 18.603], [-0.98, 6.604, 18.61], [-4.6, 9.825, 18.602], [-12.556, 6.643, 18.601], [-3.126, 3.64, 18.607], [-6.069, 3.627, 20.956], [-9.672, 6.668, 20.966], [-0.199, 3.509, 20.981], [-3.903, 6.775, 20.96], [-7.476, 9.77, 20.976], [2.011, 6.596, 20.937], [-6.77, 6.734, 21.765], [-10.396, 9.763, 21.736], [-1.027, 6.742, 21.684], [-4.579, 9.821, 21.774], [-12.594, 6.637, 21.736], [-3.189, 3.736, 21.636]]}}, {"contact_face": "(111)", "contact_strains_percent": [6.8, 1.4], "area_angstrom2": 108.0, "formula": "Al49Ca31Sb52Si24", "electron_barrier_eV": 0.69, "hole_barrier_eV": 0.88, "interface_energy_J_per_m2": 0.07, "rough_electron_barriers_at_the_semiconductors_upper_and_lower_faces_from_the_field_in_its_middle_eV": [1.04, 0.34], "k_mesh": [4, 2, 1], "largest_force_eV_per_angstrom": 0.106, "relaxation_settled": true, "thickest_mixed_layer_angstrom": 2.1, "contact_atoms": 55, "contact_atoms_over_3.6_angstrom_from_the_semiconductors": 33, "structure_from_the_learned_potential": {"lattice_angstrom": [[0.0, 6.18, 0.0], [-17.48, 0.0, 0.0], [-0.433, 2.487, 40.615]], "species": ["Si", "Si", "Si", "Ca", "Ca", "Ca", "Ca", "Si", "Si", "Ca", "Ca", "Si", "Ca", "Sb", "Ca", "Al", "Sb", "Sb", "Al", "Ca", "Sb", "Al", "Ca", "Al", "Al", "Sb", "Sb", "Sb", "Al", "Sb", "Al", "Sb", "Sb", "Sb", "Al", "Al", "Al", "Al", "Sb", "Al", "Sb", "Al", "Al", "Sb", "Sb", "Sb", "Al", "Al", "Al", "Al", "Al", "Sb", "Sb", "Sb", "Sb", "Al", "Al", "Al", "Al", "Sb", "Sb", "Sb", "Sb", "Al", "Al", "Al", "Al", "Sb", "Sb", "Sb", "Sb", "Al", "Al", "Al", "Al", "Sb", "Sb", "Sb", "Sb", "Al", "Al", "Al", "Al", "Sb", "Sb", "Sb", "Sb", "Al", "Al", "Al", "Al", "Sb", "Sb", "Sb", "Sb", "Sb", "Al", "Sb", "Al", "Sb", "Sb", "Al", "Al", "Al", "Sb", "Al", "Al", "Sb", "Al", "Sb", "Sb", "Sb", "Ca", "Sb", "Sb", "Al", "Ca", "Sb", "Ca", "Al", "Ca", "Si", "Ca", "Si", "Ca", "Si", "Ca", "Ca", "Ca", "Si", "Si", "Si", "Si", "Si", "Si", "Ca", "Ca", "Ca", "Ca", "Ca", "Ca", "Si", "Si", "Si", "Si", "Si", "Si", "Ca", "Ca", "Ca", "Ca", "Ca", "Ca", "Si", "Si", "Si"], "cartesian_positions_angstrom": [[-17.119, 3.346, -17.77], [-5.494, 1.607, -17.89], [-11.172, 5.678, -17.81], [-6.164, 4.669, -17.69], [-0.499, 0.315, -17.553], [-12.006, 2.483, -17.473], [-8.502, 1.282, -17.345], [-9.125, 4.57, -17.05], [-15.183, 2.096, -16.867], [-2.803, 3.516, -16.795], [-14.818, 5.206, -16.698], [-3.639, 0.49, -16.741], [-5.822, 2.066, -14.931], [-9.213, 3.002, -14.945], [-10.809, 6.139, -14.796], [-13.99, 2.06, -14.686], [-0.168, 5.196, -14.666], [-4.866, 5.172, -14.678], [-7.764, 5.334, -14.707], [-17.224, 2.164, -14.524], [-13.46, 4.807, -14.001], [-11.664, 2.902, -13.906], [-2.409, 4.476, -12.693], [-8.519, 0.021, -12.228], [-17.312, 6.162, -12.131], [-2.158, 1.503, -12.111], [-15.188, 1.599, -12.096], [-6.636, 1.892, -11.995], [-4.618, 0.27, -11.989], [-10.904, 1.4, -11.843], [-13.137, 6.097, -11.734], [-0.026, 4.595, -9.932], [-8.726, 4.715, -9.931], [-4.353, 4.653, -9.914], [-15.308, 3.07, -9.847], [-2.201, 2.964, -9.818], [-10.846, 3.096, -9.758], [-6.577, 3.174, -9.717], [-13.102, 4.523, -9.659], [-0.004, 6.133, -7.679], [-15.325, 1.521, -7.675], [-8.732, 6.169, -7.661], [-4.362, 6.174, -7.658], [-6.544, 1.536, -7.634], [-2.174, 1.514, -7.622], [-10.896, 1.532, -7.616], [-13.109, 0.027, -7.594], [-10.925, 3.09, -5.463], [-6.555, 3.09, -5.463], [-2.185, 3.09, -5.463], [-15.295, 3.09, -5.463], [-13.11, 4.635, -5.463], [-8.74, 4.635, -5.463], [-4.37, 4.635, -5.463], [0.0, 4.635, -5.463], [-8.74, 0.0, -3.278], [-4.37, 0.0, -3.278], [0.0, 0.0, -3.278], [-13.11, 0.0, -3.278], [-10.925, 1.545, -3.278], [-6.555, 1.545, -3.278], [-2.185, 1.545, -3.278], [-15.295, 1.545, -3.278], [-6.555, 3.09, -1.092], [-2.185, 3.09, -1.092], [-15.295, 3.09, -1.092], [-10.925, 3.09, -1.092], [-8.74, 4.635, -1.092], [-4.37, 4.635, -1.092], [0.0, 4.635, -1.092], [-13.11, 4.635, -1.092], [-4.37, 0.0, 1.092], [0.0, 0.0, 1.092], [-13.11, 0.0, 1.092], [-8.74, 0.0, 1.092], [-6.555, 1.545, 1.092], [-2.185, 1.545, 1.092], [-15.295, 1.545, 1.092], [-10.925, 1.545, 1.092], [-2.185, 3.09, 3.278], [-15.295, 3.09, 3.278], [-10.925, 3.09, 3.278], [-6.555, 3.09, 3.278], [-4.37, 4.635, 3.278], [0.0, 4.635, 3.278], [-13.11, 4.635, 3.278], [-8.74, 4.635, 3.278], [0.0, 0.0, 5.463], [-13.11, 0.0, 5.463], [-8.74, 0.0, 5.463], [-4.37, 0.0, 5.463], [-2.185, 1.545, 5.463], [-15.295, 1.545, 5.463], [-10.925, 1.545, 5.463], [-6.555, 1.545, 5.463], [-4.422, 4.518, 7.592], [-10.892, 3.141, 7.61], [-17.448, 4.587, 7.614], [-2.178, 3.063, 7.648], [-13.128, 4.634, 7.642], [-8.724, 4.693, 7.689], [-15.285, 3.055, 7.692], [-6.649, 3.021, 7.69], [-4.521, 6.187, 9.626], [-2.164, 1.396, 9.714], [-13.002, 0.153, 9.693], [-17.412, 6.047, 9.814], [-10.824, 1.692, 9.805], [-8.756, 6.213, 9.924], [-6.604, 1.675, 9.991], [-15.273, 1.671, 10.013], [-4.688, 5.315, 12.155], [-4.115, 2.266, 11.918], [-13.061, 5.176, 12.085], [-9.32, 4.587, 12.164], [-15.209, 3.626, 12.215], [-0.523, 1.633, 12.364], [-0.115, 4.744, 12.226], [-12.448, 2.134, 12.341], [-6.818, 3.965, 12.828], [-15.077, 0.158, 14.432], [-8.389, 5.649, 14.459], [-2.862, 4.806, 14.487], [-2.501, 1.722, 14.602], [-9.074, 2.438, 14.466], [-14.534, 3.106, 14.61], [-11.578, 5.298, 14.979], [-5.708, 1.159, 15.001], [-17.352, 3.445, 15.36], [-12.405, 2.172, 15.352], [-6.589, 4.247, 15.381], [-0.689, 0.465, 15.596], [-1.67, 5.133, 17.29], [-7.572, 2.884, 17.122], [-13.356, 0.795, 17.134], [-14.123, 3.918, 17.39], [-2.48, 2.019, 17.501], [-8.325, 6.001, 17.34], [-4.895, 4.87, 17.923], [-10.79, 2.74, 17.929], [-16.533, 0.775, 18.059], [-17.335, 3.824, 18.34], [-5.645, 1.718, 18.123], [-11.483, 5.775, 18.168], [-0.903, 2.408, 20.081], [-6.683, 0.399, 19.922], [-12.558, 4.49, 19.996], [-13.256, 1.341, 20.236], [-1.638, 5.483, 20.293], [-7.407, 3.461, 20.065], [-4.103, 2.297, 20.84], [-9.9, 0.208, 20.701], [-15.726, 4.214, 20.866], [-16.537, 1.124, 21.12], [-4.784, 5.391, 21.006], [-10.656, 3.265, 20.925]]}, "structure_relaxed_in_r2scan": {"lattice_angstrom": [[0.0, 6.18, 0.0], [-17.48, 0.0, 0.0], [-0.628, 2.35, 40.646]], "species": ["Si", "Si", "Si", "Ca", "Ca", "Ca", "Ca", "Si", "Si", "Ca", "Ca", "Si", "Ca", "Sb", "Ca", "Al", "Sb", "Sb", "Al", "Ca", "Sb", "Al", "Ca", "Al", "Al", "Sb", "Sb", "Sb", "Al", "Sb", "Al", "Sb", "Sb", "Sb", "Al", "Al", "Al", "Al", "Sb", "Al", "Sb", "Al", "Al", "Sb", "Sb", "Sb", "Al", "Al", "Al", "Al", "Al", "Sb", "Sb", "Sb", "Sb", "Al", "Al", "Al", "Al", "Sb", "Sb", "Sb", "Sb", "Al", "Al", "Al", "Al", "Sb", "Sb", "Sb", "Sb", "Al", "Al", "Al", "Al", "Sb", "Sb", "Sb", "Sb", "Al", "Al", "Al", "Al", "Sb", "Sb", "Sb", "Sb", "Al", "Al", "Al", "Al", "Sb", "Sb", "Sb", "Sb", "Sb", "Al", "Sb", "Al", "Sb", "Sb", "Al", "Al", "Al", "Sb", "Al", "Al", "Sb", "Al", "Sb", "Sb", "Sb", "Ca", "Sb", "Sb", "Al", "Ca", "Sb", "Ca", "Al", "Ca", "Si", "Ca", "Si", "Ca", "Si", "Ca", "Ca", "Ca", "Si", "Si", "Si", "Si", "Si", "Si", "Ca", "Ca", "Ca", "Ca", "Ca", "Ca", "Si", "Si", "Si", "Si", "Si", "Si", "Ca", "Ca", "Ca", "Ca", "Ca", "Ca", "Si", "Si", "Si"], "cartesian_positions_angstrom": [[-16.935, 3.5, -17.906], [-5.182, 1.771, -17.853], [-10.949, 5.737, -17.834], [-5.914, 4.795, -17.606], [-0.306, 0.463, -17.695], [-11.848, 2.566, -17.481], [-8.217, 1.356, -17.275], [-8.972, 4.622, -16.962], [-15.154, 2.169, -16.888], [-2.605, 3.803, -16.918], [-14.79, 5.297, -16.691], [-3.118, 0.8, -17.033], [-4.93, 1.771, -14.79], [-9.321, 2.921, -14.958], [-10.833, 6.119, -14.817], [-14.075, 2.168, -14.672], [-0.084, 5.131, -14.684], [-5.183, 4.871, -14.378], [-7.868, 5.227, -14.575], [-17.412, 2.096, -14.629], [-13.482, 4.836, -13.997], [-11.732, 2.889, -13.878], [-2.477, 4.481, -12.818], [-8.646, -0.008, -12.181], [-17.401, 6.152, -12.16], [-2.322, 1.466, -12.156], [-15.306, 1.65, -12.12], [-6.729, 1.833, -12.106], [-4.824, 0.082, -11.924], [-10.987, 1.408, -11.795], [-13.245, 6.162, -11.757], [-0.104, 4.601, -9.936], [-8.758, 4.688, -9.899], [-4.41, 4.6, -9.843], [-15.376, 3.085, -9.857], [-2.263, 2.933, -9.867], [-10.905, 3.115, -9.746], [-6.624, 3.084, -9.804], [-13.167, 4.55, -9.696], [-0.042, 6.131, -7.685], [-15.359, 1.526, -7.677], [-8.76, 6.167, -7.66], [-4.396, 6.172, -7.65], [-6.58, 1.536, -7.638], [-2.207, 1.518, -7.632], [-10.937, 1.532, -7.613], [-13.146, 0.017, -7.609], [-10.925, 3.09, -5.463], [-6.555, 3.09, -5.463], [-2.185, 3.09, -5.463], [-15.295, 3.09, -5.463], [-13.11, 4.635, -5.463], [-8.74, 4.635, -5.463], [-4.37, 4.635, -5.463], [0.0, 4.635, -5.463], [-8.74, 0.0, -3.278], [-4.37, 0.0, -3.278], [0.0, 0.0, -3.278], [-13.11, 0.0, -3.278], [-10.925, 1.545, -3.278], [-6.555, 1.545, -3.278], [-2.185, 1.545, -3.278], [-15.295, 1.545, -3.278], [-6.555, 3.09, -1.092], [-2.185, 3.09, -1.092], [-15.295, 3.09, -1.092], [-10.925, 3.09, -1.092], [-8.74, 4.635, -1.092], [-4.37, 4.635, -1.092], [0.0, 4.635, -1.092], [-13.11, 4.635, -1.092], [-4.37, 0.0, 1.092], [0.0, 0.0, 1.092], [-13.11, 0.0, 1.092], [-8.74, 0.0, 1.092], [-6.555, 1.545, 1.092], [-2.185, 1.545, 1.092], [-15.295, 1.545, 1.092], [-10.925, 1.545, 1.092], [-2.185, 3.09, 3.278], [-15.295, 3.09, 3.278], [-10.925, 3.09, 3.278], [-6.555, 3.09, 3.278], [-4.37, 4.635, 3.278], [0.0, 4.635, 3.278], [-13.11, 4.635, 3.278], [-8.74, 4.635, 3.278], [0.0, 0.0, 5.463], [-13.11, 0.0, 5.463], [-8.74, 0.0, 5.463], [-4.37, 0.0, 5.463], [-2.185, 1.545, 5.463], [-15.295, 1.545, 5.463], [-10.925, 1.545, 5.463], [-6.555, 1.545, 5.463], [-4.404, 4.53, 7.577], [-10.881, 3.128, 7.633], [-17.439, 4.593, 7.608], [-2.164, 3.067, 7.656], [-13.107, 4.64, 7.647], [-8.717, 4.681, 7.671], [-15.269, 3.065, 7.689], [-6.625, 3.033, 7.682], [-4.501, 6.178, 9.626], [-2.161, 1.414, 9.72], [-12.996, 0.15, 9.714], [-17.4, 6.064, 9.802], [-10.796, 1.676, 9.82], [-8.712, 6.204, 9.904], [-6.582, 1.676, 9.964], [-15.262, 1.699, 10.013], [-4.646, 5.241, 12.121], [-4.126, 2.186, 11.956], [-13.059, 5.181, 12.116], [-9.27, 4.626, 12.164], [-15.22, 3.668, 12.264], [-0.49, 1.697, 12.336], [-0.121, 4.802, 12.227], [-12.479, 2.143, 12.317], [-6.787, 3.928, 12.84], [-15.094, 0.083, 14.436], [-8.385, 5.673, 14.484], [-2.875, 4.801, 14.481], [-2.469, 1.724, 14.596], [-9.082, 2.486, 14.482], [-14.601, 3.025, 14.618], [-11.527, 5.317, 14.988], [-5.694, 1.195, 15.033], [-17.373, 3.442, 15.328], [-12.401, 2.223, 15.348], [-6.55, 4.296, 15.393], [-0.717, 0.42, 15.625], [-1.676, 5.139, 17.318], [-7.549, 2.978, 17.132], [-13.329, 0.77, 17.091], [-14.11, 3.91, 17.373], [-2.522, 2.013, 17.491], [-8.366, 6.051, 17.366], [-4.943, 4.912, 17.944], [-10.794, 2.774, 17.962], [-16.493, 0.773, 17.995], [-17.36, 3.802, 18.291], [-5.721, 1.71, 18.119], [-11.471, 5.806, 18.223], [-0.838, 2.39, 20.015], [-6.749, 0.483, 19.973], [-12.55, 4.464, 20.011], [-13.275, 1.315, 20.228], [-1.718, 5.419, 20.327], [-7.42, 3.504, 20.108], [-4.097, 2.338, 20.8], [-9.868, 0.23, 20.759], [-15.701, 4.222, 20.848], [-16.497, 1.102, 21.026], [-4.878, 5.432, 21.001], [-10.645, 3.313, 21.022]]}}], "notes_on_the_results": {"notes": ["in cell 2 the two interfaces together are rich in the semiconductor's anions, as the search could choose among a face's endings and add atoms; a real contact with fewer to draw on could have another barrier", "in all of its cells the two crystals have mixed, so the interface isn't abrupt: the barrier there is that of the mixed layer found, and not of the contact's own crystal and face, and the interface energy includes the heat of that reaction, as far as this thin cell and short search let it go", "the search could add or remove atoms at the chemical potentials given, as if from a reservoir, and the interface energy includes what that gained; had the two crystals been their only source, with pure elements left over, the same cells would give 0.43 J/m², or less if those elements reacted in turn"]}, "run_times": ["structure search with the learned potential PET-MAD, 6 runs (154 to 184 atoms): 648 to 1,262 s each on 16 vCPUs (AMD EPYC).", "r²SCAN relaxation in our DFT code, 3 runs (154 to 159 atoms): 275 to 406 s each on 16 vCPUs (AMD EPYC, Intel Xeon).", "r²SCAN single point in our DFT code (159 atoms): 511 s on 16 vCPUs (AMD EPYC).", "r²SCAN single point in our DFT code, 2 runs (154 to 156 atoms): 173 to 184 s each on 16 vCPUs (AMD EPYC)."]}